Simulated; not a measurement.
{"formula": "KNb3O8", "space_group": "Pmmn", "property": "refractive index and optical absorption", "method": {"name": "r²SCAN by independent particles, moved to HSE06's gap, without excitons, local fields, phonons or spin–orbit coupling", "program": "dft", "known_error": "In our tests on 54 crystals with direct gaps over 1.2 eV, it missed the refractive index measured below the gap by 3% on average, while Abbe numbers were about a quarter too high, and absorption near the edge was often only half the measured."}, "notes": ["The onsets share the error of HSE06's gap. In our tests on 35 oxides of early transition metals to which it gave over 4 eV, HSE06's gap was always wider than the measured one, mostly an edge of absorption, by 1.0 eV on average.", "The remaining notes are on the crystal's structure and ground state.", "In a wide-gap oxide of Ti, V, Nb, Ta, Mo or W, the gap in r²SCAN is typically 0 to 15% below the measured edge of absorption, by our tests."], "values": {"refractive_index_at_long_wavelengths": 1.97, "electronic_permittivity": 3.88, "refractive_index_at_589_nm": 2.02, "refractive_index_at_589_nm_by_polarisation": {"along a": 1.98, "along b": 2.08, "along c": 1.99}, "birefringence_at_long_wavelengths": 0.097, "birefringence_at_589_nm": 0.101, "abbe_number": 27, "onset_of_direct_absorption_at_1_per_μm_eV": 4.4, "onset_above_band_gap_eV": 0.29, "onset_of_direct_absorption_at_10_per_μm_eV": 4.76, "direct_absorption_at_589_nm_per_μm": 0, "efficiency_of_an_ideal_solar_cell_0.5_μm_thick_by_direct_absorption_percent": 0.0}, "structure": {"origin_choice": 2, "cell": {"a": 3.801, "b": 9.018, "c": 10.912}, "sites": [["K", "2a", 0.25, 0.25, 0.0589], ["Nb", "2b", 0.25, 0.75, 0.4859], ["Nb", "4e", 0.25, 0.0602, 0.7302], ["O", "2a", 0.25, 0.25, 0.5665], ["O", "2a", 0.25, 0.25, 0.8155], ["O", "4e", 0.25, 0.5599, 0.8559], ["O", "4e", 0.25, 0.5925, 0.3208], ["O", "4e", 0.25, 0.5949, 0.5914]], "relaxed_in": "r²SCAN", "starting_structure": "a guess, made by putting other elements into another crystal's structure, and relaxing or resizing it with learned potentials"}, "ground_state": {"method": "r²SCAN", "program": "dft", "energy_above_hull_meV_per_atom": 4, "magnetic_order": "none"}, "notes_on_the_results": {"notes": ["Every transition is moved up by 1.02 eV, which makes the least direct gap 4.34 eV, as in HSE06. The band gap in HSE06 is 4.11 eV, and without phonons nothing is absorbed between the two.", "The transition across r²SCAN's least direct gap, at Γ, is weak: its Kane energy 2|p|²/m is 0.30 eV, as a mean over polarisations (0.90 along a, 0.00 along b and 0.00 along c). That is summed over the 2 transitions within about 0.03 eV of the lowest. The first transition at that point whose mean Kane energy is 1 eV or more lies 0.40 eV higher.", "Some polarisation reaches 1 per μm at 4.36 eV, and at 4.81 eV all of them do, a spread of 0.45 eV. By axis, it is first reached at 4.36 eV along a, 4.59 eV along b and 4.81 eV along c.", "Up to 11 eV, the mean ε₂, smoothed by 0.1 eV, has peaks of 5.4 at 7.1 eV and 5.3 at 10.0 eV."]}, "run_times": {"this_property": ["HSE06 single point with band energies (24 atoms, 12 k-points, bands at 4 k-points): 28 s on 16 vCPUs (Intel Xeon).", "r²SCAN single point with independent-particle optics (24 atoms, 60 k-points, 30-point k-mesh for the optics, 204 bands, k·p interpolation between the k-points): 1.8 min on 4 vCPUs (Intel Xeon).", "r²SCAN single point with independent-particle optics (24 atoms, 60 k-points, 1 k-point for the optics, 70 empty bands): 37 s on 4 vCPUs (Intel Xeon).", "Together these used 17 vCPU-minutes."]}}